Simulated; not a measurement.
{"formula": "Ta3Nb2W4", "space_group": "C2/m", "property": "electric field gradients and quadrupole couplings", "method": {"name": "r²SCAN", "program": "dft", "known_error": "In our tests on 74 crystals, 83 quadrupole couplings of various elements lay typically 10% from the measured ones, and within 25% four times in five, though small ones can be far off."}, "notes": ["The gradients are for atoms at rest. Vzz is the tensor's principal value of largest size. A coupling is the size of eQVzz/h, for the isotope's tabulated quadrupole moment Q (Stone, IAEA, INDC(NDS)-0833, 2021). A site's number counts its element's sites in the structure's order.", "Spin–orbit coupling is left out, which can move the gradients at and beside Ta and W. In our tests it moved some heavy elements' by next to nothing, and Bi's in Bi₂Se₃ by over half.", "We haven't compared a gradient at W1 and W2 with measurement, so the known error doesn't cover it."], "caution": "Some of these results are doubtful; see the notes after them.", "values": {"sites": {"Ta1": {"Vzz_1e21_V_per_m2": 11.9, "asymmetry": 0.83, "isotope": "181Ta", "quadrupole_coupling_size_MHz": 911, "highest_NQR_line_MHz": 181}, "Ta2": {"Vzz_1e21_V_per_m2": 5.24, "asymmetry": 0.57, "isotope": "181Ta", "quadrupole_coupling_size_MHz": 401, "highest_NQR_line_MHz": 83.0}, "Nb": {"Vzz_1e21_V_per_m2": 2.75, "asymmetry": 1.0, "isotope": "93Nb", "quadrupole_coupling_size_MHz": 21.3, "highest_NQR_line_MHz": 3.25}, "W1": {"Vzz_1e21_V_per_m2": -3.11, "asymmetry": 0.37}, "W2": {"Vzz_1e21_V_per_m2": 3.78, "asymmetry": 0.71}}}, "structure": {"cell": {"a": 13.709, "b": 3.218, "c": 7.278, "beta": 108.41}, "sites": [["Ta", "2a", 0, 0, 0], ["Ta", "4i", 0.109, 0, 0.662], ["Nb", "4i", 0.3307, 0, 0.9947], ["W", "4i", 0.2203, 0, 0.3399], ["W", "4i", 0.4416, 0, 0.665]], "relaxed_in": "r²SCAN", "starting_structure": "a calculated one from the Alexandria database"}, "ground_state": {"method": "r²SCAN", "program": "dft", "energy_above_hull_meV_per_atom": 20, "magnetic_order": "none"}, "notes_on_the_results": {"notes": ["By Löwdin's projections, Nb's d orbitals hold 4.45 electrons, and dxy + dx²−y² − (dxz + dyz)/2 − dz² is −0.06, with z along the axis of Vzz. These counts move charge from anions to cations, so they compare only between sites with like neighbours, and to about 0.03 electron. A positive imbalance makes Vzz more positive, but uneven p orbitals, which aren't counted, often outweigh it.", "At Ta1, Ta2, W1 and W2, a coarser mesh of k-points may change the gradient by up to a quarter, or by 0.04 × 10²¹ V/m² where it is small.", "Where the asymmetry is near 1, Vzz's sign and axis say little."]}, "run_times": {"this_property": ["r²SCAN single point with electric field gradients, 2 runs (9 atoms): 9 s (1,323 k-points) and 31 s (2,673 k-points) on 16 vCPUs (AMD EPYC).", "r²SCAN single point (9 atoms, 648 k-points): 15 s on 16 vCPUs (AMD EPYC).", "Together these used 15 vCPU-minutes."]}}